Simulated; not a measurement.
{"formula": "CsCa(CO3)F", "space_group": "P-62m", "property": "orbital make-up of the electronic states", "method": {"name": "r²SCAN, with Löwdin's projections of the states", "program": "our DFT code", "known_error": "In our tests on 61 crystals, our DFT code and VASP agreed within 0.05 eV on a centre and 1 point on a share nine times in ten, but another choice of orbitals often changes a share by 10 to 60% of itself, and typically moves a centre by 0.1 eV, or by 0.3 for an early metal's d and 0.7 for a metal's p."}, "notes": ["Our DFT code projects the states on free atoms' orbitals, made orthogonal by Löwdin's method, and our own script averages over energy, so counts and shares are approximate.", "A shell's centre is the mean energy of the middle 80% of its filled states, over all its element's atoms, and its marks are the means around their 10% and 90% points. Its count includes its share of the bonds, so a formally empty shell has one too.", "What a shell has below the lowest energy that is counted, as in the 2s bands of N, O and F, is left out, so its count can be short.", "Energies are from the valence-band top, and states are counted down to −12 eV, or −17 for Cs 5p. A shell may have gaps between its marks, so its centre is a mean and needn't be a level. Weight in a distant band can pull a mark far out, and the centre too.", "The shares of the highest filled and the lowest empty state are means over any states that are degenerate with them. Those within 0.3 eV can differ, since a flatter band nearby can outweigh that state.", "The empty d shell of Ca is projected on for the shares, and not for the counts.", "The empty d shell of Cs isn't projected on, so the other atoms' shares take in part of that weight.", "The d shell of Ca is wide enough to take in part of the neighbours' states, so its weight in the filled states can be too high.", "These states are calculated without spin–orbit coupling, which would split Cs 5p.", "The remaining notes are on the crystal's structure and ground state.", "The gap in r²SCAN is typically 20 to 30% too narrow, by our tests."], "caution": "Some of these results are doubtful; see the notes after them.", "values": {"filled_shells": {"Cs 5p": {"electrons_per_atom": 5.9, "centre_eV": -6.36, "lower_mark_eV": -7.1, "upper_mark_eV": -5.0}, "C 2p": {"electrons_per_atom": 1.4, "centre_eV": -5.86, "lower_mark_eV": -6.9, "upper_mark_eV": -5.2}, "O 2p": {"electrons_per_atom": 4.9, "centre_eV": -3.06, "lower_mark_eV": -7.0, "upper_mark_eV": -0.9}, "F 2p": {"electrons_per_atom": 5.8, "centre_eV": -2.83, "lower_mark_eV": -3.5, "upper_mark_eV": -2.5}}, "shares_within_0.3_eV_of_the_valence_band_top_percent": {"O 2p": 97, "Ca 3d": 1, "the rest": 1}, "shares_within_0.3_eV_of_the_conduction_band_bottom_percent": {"Ca 3d": 3, "O 2p": 1, "C 2p": 1, "the rest": 95}, "shares_of_the_highest_filled_state_percent": {"O 2p": 99, "the rest": 1}, "shares_of_the_lowest_empty_state_percent": {"Ca 3d": 3, "the rest": 97}}, "structure": {"cell": {"a": 9.282, "c": 4.549}, "sites": [["Cs", "3f", 0.279, 0, 0], ["Ca", "3g", 0.6135, 0, 0.5], ["C", "1b", 0, 0, 0.5], ["C", "2d", "1/3", "2/3", 0.5], ["O", "3g", 0.8614, 0, 0.5], ["O", "6k", 0.2068, 0.5183, 0.5], ["F", "3f", 0.6158, 0, 0]], "relaxed_in": "r²SCAN", "starting_structure": "a measured one from the Crystallography Open Database"}, "ground_state": {"method": "r²SCAN", "program": "our DFT code", "energy_above_hull_meV_per_atom": 0, "magnetic_order": "none"}, "notes_on_the_results": {"notes": ["The highest energy at which Cs 5p holds most of the states is −6.17 eV, with no empty range between that and the next filled states.", "The rest of the states lies in shells that aren't named, such as most elements' outer s, or in no orbital, as between the atoms. At the conduction-band bottom it is so large that the named shells are a poor description. Most metals' empty p shells aren't projected on, so their neighbours' counts and shares take in part of that weight."]}, "run_times": {"this_property": ["Our DFT code, r²SCAN single point with density of states, 2 runs (21 atoms, 54 k-points, 588-point k-mesh for the density of states): 27 to 35 s each on 16 vCPUs (AMD EPYC).", "Of these, the runs added for the analysis of the shells (methods run: r²SCAN) used 9.3 vCPU-minutes.", "Of these, the runs added for the analysis of the band edges (methods run: r²SCAN) used 7.2 vCPU-minutes.", "A calculation may also rest on runs that weren't added for it."]}}